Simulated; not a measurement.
{"material": "amorphous Si₀.₆Ti₀.₄O₂ on GaN", "family": "amorphous insulators on GaN and silicon carbide", "design": {"channel": "GaN", "host": "Si", "guest": "Ti", "share": 0.4, "nitrogen": 0}, "what": "one cell of amorphous Si₀.₆Ti₀.₄O₂", "formula": "Ti15O74Si22", "method": "Quenched from the melt with the learned potential PET-MAD, which also gave the vibrations, and relaxed with its cell in r²SCAN (our DFT code). The gap with vibrations is from one snapshot, so its difference from the gap at rest is noisy. A gap is at Γ. It passes over one filled level for every 20 anions, and up to as many empty ones that are spread over fewer than ten atoms. The optical permittivity is from r²SCAN in VASP.", "check_against_measurements": {"summary": "Barriers for holes were compared with 18 photoemission values from three groups, mostly of simple oxides on GaN. A change of insulator within one group's values was 0.63 eV off, against 1.03 eV for predicting no change, but among the metal oxides alone it was hardly better than predicting no change. Barriers for electrons failed the same check (1.6 eV off, no better than no change), and oxynitrides, the interface's own dipole and the other properties are unchecked.", "properties": {"barrier for holes": {"bar": "missed, with an error in a change of 0.63 eV, where 0.5 was allowed and predicting no change gives 1.03", "least_change_taken_as_resolved": "0.65 eV"}}, "failed": {"barrier for electrons": "an error in a change of 1.63 eV, against a bar of 0.50 and 1.60 for predicting no change"}}, "known_limit": "Against 12 measured cases on GaN and SiC, ten of this method's conduction edges were within about 0.8 eV, as often high as low. MgO's was about 3 eV too low, and that of an oxide of Al and Ti 1.5 eV too high. So a change in the barrier for electrons between insulators was no better than predicting none.", "caveats": ["By our own rule, a cell is partly crystallised if its cations' strongest Bragg peak is over half a perfect crystal's. Glassy ones have 0.15 to 0.4 of it, and some lie between.", "The hybrid's gaps of these glasses can miss those of real films by about 2 eV either way. Silica's is 9.9 eV against a measured 8.9 (Afanas'ev and Stesmans, 2000), and MgO's barriers on GaN are 2.3 eV for holes and 0.1 for electrons, against a measured 1.2 and 2.8 (Supardan and colleagues, 2019)."], "quench_ps": 13.8, "partly_crystallised": false, "density_g_cm3": 2.278, "optical_permittivity_zz": 2.547, "gap_ev": {"r2scan": 3.835, "hse06": 5.138, "dielectric_dependent_pbe0": 7.39, "dielectric_dependent_pbe0_with_vibrations": 7.196}, "cations": {"Si": {"anions_around": 4.0, "median_bond_angstrom": 1.624}, "Ti": {"anions_around": 4.333, "median_bond_angstrom": 1.827}}, "largest_force_left_ev_angstrom": 0.051, "structure_from_learned_potential": {"lattice_angstrom": [[12.174, 0.0, 0.0], [0.0, 12.174, 0.0], [0.0, 0.0, 12.174]], "sites_fractional": [["O", 0.6547, 0.6458, 0.7945], ["Si", 0.0215, 0.2191, 0.6884], ["O", 0.1104, 0.2805, 0.3915], ["O", 0.046, 0.6765, 0.448], ["Si", 0.8931, 0.4994, 0.0121], ["O", 0.8531, 0.5909, 0.5229], ["Si", 0.3241, 0.4946, 0.3912], ["O", 0.6449, 0.4457, 0.8579], ["O", 0.4595, 0.8589, 0.2887], ["Ti", 0.9133, 0.0363, 0.8646], ["O", 0.3253, 0.49, 0.5228], ["O", 0.4604, 0.4834, 0.9803], ["O", 0.7636, 0.0936, 0.412], ["Ti", 0.9223, 0.0642, 0.1313], ["O", 0.6417, 0.385, 0.0581], ["O", 0.5131, 0.0797, 0.8746], ["O", 0.9141, 0.1547, 0.9896], ["Ti", 0.7156, 0.4126, 0.1805], ["Si", 0.5508, 0.8934, 0.5977], ["O", 0.108, 0.2797, 0.7627], ["O", 0.1305, 0.3799, 0.1907], ["Si", 0.7293, 0.5456, 0.8348], ["Si", 0.5904, 0.1685, 0.9333], ["O", 0.0208, 0.5327, 0.0234], ["Ti", 0.8735, 0.8693, 0.6478], ["O", 0.5877, 0.6981, 0.3151], ["O", 0.3146, 0.9974, 0.1934], ["O", 0.1442, 0.0584, 0.0771], ["Si", 0.11, 0.985, 0.6157], ["Ti", 0.3645, 0.1004, 0.9096], ["O", 0.1474, 0.9838, 0.4881], ["O", 0.0055, 0.5783, 0.6434], ["O", 0.0597, 0.6989, 0.2139], ["O", 0.2746, 0.541, 0.0933], ["O", 0.8935, 0.2913, 0.3999], ["Ti", 0.7609, 0.8525, 0.0234], ["O", 0.6152, 0.9983, 0.5456], ["Ti", 0.8491, 0.2518, 0.8986], ["O", 0.3013, 0.783, 0.7641], ["Si", 0.8733, 0.6044, 0.6568], ["O", 0.0219, 0.4621, 0.4499], ["Si", 0.2483, 0.9092, 0.4435], ["Ti", 0.1521, 0.4603, 0.0657], ["O", 0.8069, 0.5752, 0.9403], ["O", 0.9918, 0.2939, 0.5841], ["O", 0.9589, 0.1615, 0.2307], ["O", 0.7828, 0.0696, 0.1934], ["Ti", 0.8286, 0.1902, 0.3139], ["Si", 0.527, 0.592, 0.2619], ["O", 0.4415, 0.5377, 0.346], ["O", 0.0536, 0.0999, 0.6432], ["O", 0.4987, 0.7826, 0.8422], ["O", 0.8509, 0.7292, 0.6965], ["Si", 0.4079, 0.982, 0.2865], ["O", 0.8878, 0.3842, 0.9415], ["O", 0.2089, 0.829, 0.3461], ["O", 0.208, 0.478, 0.7457], ["O", 0.8561, 0.9637, 0.9888], ["O", 0.7036, 0.8243, 0.8931], ["O", 0.5125, 0.0615, 0.262], ["O", 0.53, 0.81, 0.4944], ["O", 0.292, 0.1895, 0.8286], ["O", 0.4132, 0.6031, 0.7456], ["Si", 0.313, 0.8737, 0.6682], ["O", 0.8584, 0.7548, 0.0786], ["O", 0.9743, 0.9307, 0.177], ["Si", 0.7154, 0.9801, 0.4574], ["Ti", 0.9984, 0.7946, 0.12], ["Si", 0.5615, 0.4032, 0.9535], ["O", 0.3457, 0.9929, 0.4047], ["O", 0.7322, 0.2813, 0.249], ["O", 0.2195, 0.9667, 0.6906], ["O", 0.2951, 0.3766, 0.3343], ["O", 0.2011, 0.3756, 0.9585], ["O", 0.6635, 0.9055, 0.3555], ["Si", 0.256, 0.1053, 0.1397], ["Ti", 0.3349, 0.4907, 0.6769], ["Si", 0.3914, 0.5801, 0.0433], ["Ti", 0.2364, 0.3391, 0.8135], ["O", 0.2908, 0.9659, 0.9208], ["O", 0.1016, 0.8234, 0.0149], ["O", 0.6268, 0.5061, 0.2478], ["O", 0.2864, 0.829, 0.5447], ["O", 0.4373, 0.9236, 0.6597], ["O", 0.5185, 0.2814, 0.9251], ["O", 0.8093, 0.5158, 0.7323], ["O", 0.8423, 0.4766, 0.1328], ["O", 0.6088, 0.1284, 0.0598], ["O", 0.8425, 0.9673, 0.756], ["Si", 0.9881, 0.5748, 0.5086], ["Si", 0.1901, 0.3087, 0.2876], ["Si", 0.5608, 0.8166, 0.3641], ["Ti", 0.6334, 0.0382, 0.1718], ["O", 0.6351, 0.836, 0.685], ["O", 0.3404, 0.1527, 0.0491], ["O", 0.2344, 0.5834, 0.3454], ["O", 0.0194, 0.8884, 0.6339], ["O", 0.4687, 0.622, 0.1445], ["O", 0.9156, 0.1901, 0.7742], ["Si", 0.6229, 0.7732, 0.8019], ["Si", 0.0061, 0.3302, 0.4568], ["O", 0.0512, 0.9973, 0.8629], ["O", 0.7126, 0.1938, 0.8843], ["Si", 0.3915, 0.7051, 0.8261], ["O", 0.8097, 0.9088, 0.5197], ["Ti", 0.1538, 0.9537, 0.9663], ["Ti", 0.1423, 0.6959, 0.3368], ["O", 0.2289, 0.1927, 0.2346], ["O", 0.3592, 0.6705, 0.9508], ["O", 0.6504, 0.9043, 0.1112], ["O", 0.3729, 0.3645, 0.7379]]}, "structure_after_r2scan": {"lattice_angstrom": [[12.039, -0.082, -0.022], [-0.082, 12.618, 0.186], [-0.022, 0.186, 12.093]], "sites_fractional": [["O", 0.6619, 0.6483, 0.8077], ["Si", 0.025, 0.2136, 0.687], ["O", 0.1087, 0.2838, 0.3932], ["O", 0.0414, 0.6641, 0.4364], ["Si", 0.8979, 0.4875, 0.0151], ["O", 0.8472, 0.5905, 0.5207], ["Si", 0.3205, 0.4954, 0.3858], ["O", 0.6488, 0.4509, 0.8624], ["O", 0.4602, 0.859, 0.282], ["Ti", 0.9102, 0.0373, 0.8576], ["O", 0.3176, 0.4906, 0.5185], ["O", 0.458, 0.4842, 0.974], ["O", 0.7593, 0.0833, 0.4034], ["Ti", 0.9308, 0.0708, 0.1325], ["O", 0.6345, 0.3956, 0.0684], ["O", 0.5148, 0.0937, 0.879], ["O", 0.9207, 0.1553, 0.9866], ["Ti", 0.7153, 0.4107, 0.1895], ["Si", 0.5505, 0.8811, 0.5933], ["O", 0.1067, 0.2695, 0.7699], ["O", 0.1289, 0.3684, 0.1858], ["Si", 0.7353, 0.5479, 0.8407], ["Si", 0.5917, 0.1807, 0.9369], ["O", 0.0274, 0.5202, 0.0227], ["Ti", 0.8788, 0.8682, 0.6473], ["O", 0.5841, 0.6972, 0.3119], ["O", 0.3135, 0.0046, 0.1988], ["O", 0.1388, 0.0669, 0.0853], ["Si", 0.1156, 0.9903, 0.6141], ["Ti", 0.3642, 0.1079, 0.9127], ["O", 0.1492, 0.9826, 0.4847], ["O", 0.0063, 0.5743, 0.6354], ["O", 0.0573, 0.7085, 0.2082], ["O", 0.2794, 0.5297, 0.098], ["O", 0.8898, 0.2806, 0.403], ["Ti", 0.7553, 0.8652, 0.0222], ["O", 0.6172, 0.9833, 0.541], ["Ti", 0.858, 0.2508, 0.8953], ["O", 0.2954, 0.789, 0.7746], ["Si", 0.8756, 0.6073, 0.6533], ["O", 0.0066, 0.4563, 0.4454], ["Si", 0.2458, 0.9028, 0.4462], ["Ti", 0.1578, 0.4506, 0.0634], ["O", 0.8163, 0.5687, 0.9463], ["O", 0.9954, 0.2934, 0.586], ["O", 0.9618, 0.1637, 0.2334], ["O", 0.7867, 0.0749, 0.1873], ["Ti", 0.8267, 0.1857, 0.3117], ["Si", 0.5329, 0.5887, 0.2627], ["O", 0.4421, 0.5349, 0.3441], ["O", 0.0629, 0.1034, 0.6366], ["O", 0.4972, 0.7722, 0.8415], ["O", 0.8608, 0.7286, 0.6899], ["Si", 0.4103, 0.9782, 0.2884], ["O", 0.8883, 0.3787, 0.9433], ["O", 0.2057, 0.8249, 0.3504], ["O", 0.1964, 0.4663, 0.7361], ["O", 0.8551, 0.9711, 0.9865], ["O", 0.6998, 0.8305, 0.8916], ["O", 0.5168, 0.0566, 0.2682], ["O", 0.5252, 0.8036, 0.49], ["O", 0.2984, 0.195, 0.8242], ["O", 0.3933, 0.6093, 0.743], ["Si", 0.311, 0.8732, 0.6727], ["O", 0.8498, 0.7704, 0.0833], ["O", 0.9724, 0.9384, 0.1839], ["Si", 0.7178, 0.9701, 0.4522], ["Ti", 0.9916, 0.8099, 0.1242], ["Si", 0.5619, 0.4084, 0.9561], ["O", 0.3508, 0.9784, 0.409], ["O", 0.7286, 0.2765, 0.2487], ["O", 0.2268, 0.9714, 0.6892], ["O", 0.2923, 0.3806, 0.3323], ["O", 0.2084, 0.3724, 0.9553], ["O", 0.6678, 0.8943, 0.3535], ["Si", 0.2547, 0.1108, 0.1463], ["Ti", 0.3259, 0.4945, 0.6736], ["Si", 0.3939, 0.5739, 0.0432], ["Ti", 0.2372, 0.3375, 0.8109], ["O", 0.288, 0.9781, 0.9259], ["O", 0.0937, 0.8412, 0.0166], ["O", 0.6372, 0.5091, 0.259], ["O", 0.2766, 0.8261, 0.5531], ["O", 0.4395, 0.9129, 0.6583], ["O", 0.5223, 0.2902, 0.9267], ["O", 0.8117, 0.5239, 0.7349], ["O", 0.8473, 0.4633, 0.1374], ["O", 0.6066, 0.1429, 0.0657], ["O", 0.8431, 0.9618, 0.7534], ["Si", 0.981, 0.5667, 0.5015], ["Si", 0.1907, 0.3068, 0.2886], ["Si", 0.5599, 0.8118, 0.3592], ["Ti", 0.6347, 0.0456, 0.1712], ["O", 0.6354, 0.8223, 0.6806], ["O", 0.3365, 0.1584, 0.051], ["O", 0.2329, 0.5832, 0.3361], ["O", 0.0249, 0.896, 0.6389], ["O", 0.4784, 0.6127, 0.1401], ["O", 0.9142, 0.1825, 0.7678], ["Si", 0.6237, 0.7689, 0.8039], ["Si", 0.0015, 0.3278, 0.4563], ["O", 0.0518, 0.0084, 0.8609], ["O", 0.7166, 0.2017, 0.8875], ["Si", 0.3834, 0.704, 0.828], ["O", 0.8181, 0.9078, 0.5159], ["Ti", 0.1495, 0.9682, 0.9721], ["Ti", 0.1419, 0.6946, 0.331], ["O", 0.2332, 0.1943, 0.2424], ["O", 0.3551, 0.6648, 0.9539], ["O", 0.6446, 0.9205, 0.1059], ["O", 0.3739, 0.3764, 0.7396]]}, "run_times": ["r²SCAN and HSE06 on the channel's crystal in our DFT code (4 atoms): 11 s on 16 vCPUs (Intel Xeon).", "melt, quench and vibrations of the glass with PET-MAD, 6 runs (111 atoms): 844 to 1,694 s each on 4 vCPUs (AMD EPYC, Intel Xeon).", "r²SCAN relaxation of the glass in our DFT code, 6 runs (111 atoms): 128 to 650 s each on 16 vCPUs (AMD EPYC).", "levels of the glass in our DFT code, once with HSE06 and twice with dielectric-dependent PBE0, 6 runs (111 atoms): 292 to 588 s each on 16 vCPUs (AMD EPYC, Intel Xeon).", "melt and quench of the insulator on the channel with PET-MAD, 10 runs (297 atoms): 1,269 to 1,766 s each on 16 vCPUs (AMD EPYC).", "r²SCAN relaxation of the stack in our DFT code, 10 runs (387 atoms): 393 to 1,180 s each on 16 vCPUs (AMD EPYC, Intel Xeon)."]}